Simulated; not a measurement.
{"fragment": "CH3CH(CH2)CH3", "formula": "C4H9", "abbreviations": {"CH3CH(CH2)CH3": "isobutyl, C4H9"}, "face": "RuAl(100)", "about": "Part of a network of reactions for the thermal atomic layer deposition of RuAl on itself. The slab was cut from the crystal at rev-vdW-DF2's lattice (a = 2.993 Å), and is 8.8 Å thick, with its lowest 57% of atoms held and Al outermost. In rev-vdW-DF2 it had the lowest surface energy of 8 endings of 5 low-index faces that aren't polar, each in its smallest cell, at chemical potentials midway between those of the film's equilibria with its two neighbouring solids. In rev-vdW-DF2's tests of this slab with Cl, CO and an adatom, a finer k-mesh than the energies' moved an energy of adsorption by up to 0.02 eV (0.9%), a wider cell (where the site was the same) by 0.02 eV (0.9%), and more held layers by 0.02 eV (1.2%), where the percentages are of those energies' mean size.", "method": "Plane-wave PAW DFT. rev-vdW-DF2 made the structures and vibrations, from starts that learned potentials proposed, and r²SCAN+rVV10, optB88-vdW and RPBE are single points on those structures. optB88-vdW is close kin to rev-vdW-DF2, so their agreement shows little, and RPBE has no dispersion, so it binds large fragments too weakly. A star marks what is adsorbed. Each fragment is alone in its cell on a clean face, where a film that grows is crowded and rough. Energies are electronic, with no zero-point energy unless they say so. The slab is Al48Ru36, with its lowest 48 atoms held, in a cell of 1.07 nm² by 27.5 Å, with a dipole correction. Its k-mesh is 2×2 shifted for structures and 3×3 for energies, which are extrapolated from a Gaussian smearing of 0.2 eV. Each energy had a search for lower electronic states. rev-vdW-DF2's also tested for a magnet, and the other methods have spin only where it found one. Free molecules and solids were relaxed in rev-vdW-DF2 too, in cells and meshes of their own, and each method has one cutoff for them and the slab. Atoms count as bonded within 1.22 times the sum of their covalent radii plus 0.1 Å, and hollows of different stacking aren't told apart. Wavenumbers are with the slab held still, so by the reduced mass the stretch of a bond to one of its atoms is too low, by up to about half where that atom is much the lighter.", "search": "The learned potential PET-MAD relaxed 112 starts, which were made by docking it at random sites. It then tried 64 changes to the lowest. Another learned potential relaxed 144 more starts. DFT relaxed 4 of the proposed structures.", "known_errors": ["Against 9 binding energies of H, O and small molecules on Ru, Rh and Ir, derived from measurements, the mean absolute error was 0.33 eV (29% of the mean size) in rev-vdW-DF2, 0.49 (43%) in r²SCAN+rVV10, 0.33 (29%) in optB88-vdW and 0.29 (25%) in RPBE. In rev-vdW-DF2, all of them were too strong. RPBE's error is mostly that of NH₃ and two alkanes, which it binds too weakly or not at all. In rev-vdW-DF2, 7 differences between them of over 0.2 eV (0.61 on average) were 25% off, and 100% had the right sign. So rev-vdW-DF2 missed our pass mark (0.2 eV and 25%, with differences under 50% off and 85% right in sign). Trends between faces are barely tested. No measured case had a halogen, a precursor or a large ligand, or was on Mo or a compound.", "A random 75 early fragments were searched again, about three times as hard and from another seed. In rev-vdW-DF2 that found a state over 0.1 eV lower (3% of a mean formation energy) in 6 of them, by at most 0.8 eV. The larger ones among them had had about 50 to 65 starts on PET-MAD, where later ones have 112."], "formation_energy_eV": {"reaction": "4 CH4(g) → CH3CH(CH2)CH3* + 3.5 H2(g)", "rev-vdW-DF2": 1.83, "r²SCAN+rVV10": 2.22, "optB88-vdW": 1.73, "RPBE": 2.91, "range": "1.18 eV, 54% of their mean size (0.49 eV without RPBE)", "signs": "agree"}, "in_rev-vdW-DF2": {"bonded": "C to 1 Al", "bonds_to_the_slab_Å": {"C1–Al(s)": [2.04]}, "own_bonds_Å": {"C1–C4": 1.53, "C4–C6": 1.53, "C4–C10": 1.53}, "bader_charge_e": -0.84, "bader_charges_e": {"C1": -0.62, "C4": 0.08, "C6": 0.03, "C10": 0.02}, "work_function_eV": {"clean": 3.36, "with_it": 3.54}, "largest_move_of_a_slab_atom_Å": 0.29, "structure_Å": "C1 0.00 0.00 2.32; H2 0.22 -0.99 2.77; H3 -1.04 0.23 2.60; C4 0.95 1.05 2.90; H5 1.28 1.75 2.07; C6 0.28 1.98 3.92; H7 0.97 2.76 4.28; H8 -0.60 2.47 3.48; H9 -0.06 1.40 4.79; C10 2.23 0.44 3.45; H11 2.72 -0.20 2.70; H12 2.96 1.21 3.76; H13 2.00 -0.19 4.33; Al(s) 0.00 -0.18 0.29"}, "run_times": ["a search for a fragment's poses with the learned potential PET-MAD (97 atoms): 542 s on 16 vCPUs (AMD EPYC).", "relaxations with a learned potential, and not DFT (97 atoms): 22 s on one shared H100.", "rev-vdW-DF2 relaxation of a slab, 5 runs (84 to 97 atoms): 28 to 325 s each on 16 vCPUs (AMD EPYC).", "rev-vdW-DF2 single point on a slab, with a search for lower electronic states, 3 runs (84 to 97 atoms): 16 to 297 s each on 16 vCPUs (AMD EPYC).", "r²SCAN+rVV10 single point on a slab, with a search for lower electronic states, 2 runs (84 to 97 atoms): 105 to 219 s each on 16 vCPUs (AMD EPYC).", "optB88-vdW single point on a slab, with a search for lower electronic states, 2 runs (84 to 97 atoms): 30 to 46 s each on 16 vCPUs (AMD EPYC).", "RPBE single point on a slab, with a search for lower electronic states, 2 runs (84 to 97 atoms): 25 to 37 s each on 16 vCPUs (AMD EPYC).", "rev-vdW-DF2 force constants of an adsorbate by finite differences in the DFT code, 3 runs (97 atoms): 336 to 584 s each on 16 vCPUs (AMD EPYC)."]}